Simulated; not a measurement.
{"formula": "NiIr2", "space_group": "P-3m1", "property": "band gap", "method": {"name": "HSE06, without phonons or spin–orbit coupling", "program": "dft", "known_error": "In our tests HSE06 closed several narrow gaps, of up to 0.3 eV, and an optical one of 0.75 eV. A zero can also be false where the real crystal has a lower symmetry."}, "notes": ["The remaining notes are on the crystal's structure and ground state.", "r²SCAN can give a metal moments that are too large, or that the real one lacks, and can choose the wrong order."], "caution": "The crystal's structure or ground state is in some doubt; see the notes after the results.", "structure": {"cell": {"a": 2.68, "c": 6.362}, "sites": [["Ni", "1a", 0, 0, 0], ["Ir", "2d", "1/3", "2/3", 0.3243]], "relaxed_in": "r²SCAN", "starting_structure": "a calculated one from the Alexandria database"}, "values": {"band_gap_eV": 0.0}, "ground_state": {"method": "r²SCAN", "program": "dft", "energy_above_hull_meV_per_atom": 43, "band_gap_eV": 0.0, "band_gap_with_spin_orbit_eV": 0.0, "magnetic_order": "antiferromagnetic", "kind_of_order_is_decided_in_this_method": false}, "notes_on_the_results": {"notes": ["The remaining notes are on the crystal's structure and ground state.", "Another structure of this formula, one from Alexandria in space group Immm, lies 36 meV per atom below the crystal.", "The magnetic order is undecided, since the lowest states are too close to rank with confidence."]}, "run_times": {"this_property": ["HSE06 single point with band energies (6 atoms, 225 k-points, bands at 5 k-points, spin-polarised): 4.1 min on 16 vCPUs (AMD EPYC).", "HSE06 single point (6 atoms, 225 k-points, spin-polarised): 95 s on 16 vCPUs (AMD EPYC).", "Together these used 91 vCPU-minutes."]}}